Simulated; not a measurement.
{"title": "First ligand exchange, on α-cristobalite SiO₂(101) with 4.9 single silanols per nm²: Si(NMe₂)₄ binds at O–H and loses NMe₂ as HNMe₂", "sort": "first ligand exchange", "process": "Steps of this sort occur in a precursor's half-cycle of atomic layer deposition. These molecules and this surface are one of many combinations that were calculated for comparison, and need not be a working process.", "equation": "O–H* + Si(NMe₂)₄ → O–Si(NMe₂)₃* + HNMe₂", "notation": "A star marks what is bound to the surface. NMe₂ is dimethylamido.", "surface": "α-cristobalite SiO₂(101) with 4.9 single silanols per nm²", "molecules": ["Si(NMe₂)₄, tetrakis(dimethylamino)silane", "HNMe₂, dimethylamine"], "series": [{"series": "on several surfaces: Si(NMe₂)₄ binds at X–H and loses NMe₂ as HNMe₂", "what_changes": "the surface", "here": "α-cristobalite SiO₂(101) with 4.9 single silanols per nm²"}, {"series": "on α-cristobalite SiO₂(101) with 4.9 single silanols per nm²: M(NMe₂)₄ binds at O–H and loses NMe₂ as HNMe₂", "what_changes": "the central atom M", "here": "Si"}, {"series": "on α-cristobalite SiO₂(101) with 4.9 single silanols per nm²: SiL₄ binds at O–H and loses L as HL", "what_changes": "the ligand L", "here": "NMe₂"}, {"series": "on α-cristobalite SiO₂(101) with 4.9 single silanols per nm²: a precursor of Si binds at O–H and loses NMe₂ as HNMe₂", "what_changes": "the rest of the precursor", "here": "Si(NMe₂)₄"}], "method": {"slab": "The slab was cut from the bulk crystal, with two sheets of tetrahedra. Its lowest layers are held at the bulk's places, and their cut bonds are capped with H. Its top was annealed with the learned potential PET-MAD-S 1.6, and r²SCAN+rVV10 then chose among several forms. The cell has r²SCAN+rVV10's own lattice constants. For this record DFT relaxed all but the 40 held atoms of the slab's 112 (Si₃₂H₁₆O₆₄), in a periodic cell of 12.86 by 12.86 Å at 99° (1.63 nm²) that is 27.5 Å high. Any DFT that went into making the slab beforehand, as for its lattice constants, was done in our DFT code, another plane-wave PAW code.", "dft": "Plane-wave PAW DFT in VASP 6.6.1, with a cutoff of 500 eV, the Γ point alone, Gaussian smearing of 0.01 eV and a dipole correction. Each gas is one molecule in a box, at the same cutoff. The PAW datasets are VASP's C_GW_new, H_GW, N_GW_new, O_GW_new and Si, whose projectors are applied in real space on slabs. Structures were converged on r²SCAN+rVV10's own forces, to 0.03 eV/Å unless a doubt says otherwise, by our optimiser, in which a learned potential only chooses the next point. Each energy is then a single point from a fresh start, with its total moment held at a whole number. Where a closed shell on a slab had orbitals that polarise easily, or a narrow gap, a start with opposed moments was tried too, and a triplet if that won, if the gap was narrow or, in r²SCAN+rVV10, if one atom had filled and empty levels close together. A molecule with a small gap was tried at other total moments. Other methods began from r²SCAN+rVV10's moments, and on a slab kept an open shell's total. The lowest state is given, and that search can miss a lower one. The values in HSE06-D3(BJ), rev-vdW-DF2 and RPBE are such single points on r²SCAN+rVV10's structures, and not those methods' own minima or saddles. RPBE has no dispersion term, so can put a state that dispersion binds, as it does a large adsorbed molecule, far too high. Short launches in RPBE start each run, seed its spins, and print the charges of r²SCAN+rVV10's orbitals, which they then hold still. Their energies and forces, of which VASP can warn, aren't used.", "search": "Paths were searched with the potential PET-MAD (PET-MAD-S 1.6, learned from r²SCAN without spin), with D3(BJ) added. From 8 choices of reacting atoms it relaxed 221 poses with the bonds half made, tried to climb from 32 of them to saddles, and drove the bonds from 20 other starts, and found 31 paths, repeats included. The choices were of these sorts: at an OH bonded to one Si, with that group's own hydrogen; at an OH bonded to one Si, whose proton is passed on by an OH bonded to one Si. A second learned potential made 177 further searches for saddles and relaxed 200 poses of the adsorbed gas. The path that is given began as the second potential's proposal. 9 of the lowest paths were then tried in DFT. The record gives one that runs downhill from the gas if there is one, and otherwise the lowest, preferring those without side reactions. Each saddle has a negative curvature in DFT, and was followed down on both sides. A lower path, or another reaction altogether, may exist. Any barrier between the gas and the path's start wasn't searched for in DFT.", "clusters": "A value “on a cluster” is the slab's in HSE06-D3(BJ), plus the named method's less HSE06-D3(BJ)'s on C8H28N4OSi2, which is cut from each structure around the reacting atoms, with H on its 3 cut bonds. A gas is its own cluster. Those runs are PySCF's, all-electron and scalar-relativistic (X2C), with density fitting and no counterpoise correction. The functionals are in x2c-TZVPPall with added diffuse functions, and the VV10 and rVV10 terms are evaluated on densities that were converged without them. Whatever the cluster leaves out, such as most of a molecule's binding by dispersion, stays the hybrid's. As a test of the cut, the change from r²SCAN+rVV10 to HSE06-D3(BJ) in the barrier differs by 0.03 eV between cluster and slab, or 4% of that value. In six other cases, ωB97M-V's values on a cluster lay a mean 0.07 eV (6%) from its values on the whole slab in our DFT code, mostly binding more, and 0.19 eV (25%) for one adsorption.", "zero_point_terms": "They are harmonic, from the vibrations of 16 atoms at and around the reacting bonds, with all the others held. Each is for r²SCAN+rVV10's own states, and needn't suit a method whose value is between others. None is given for a value whose free molecule isn't wholly among those atoms. DFT's are from central differences of 0.03 Å, which soften the turning of an X–H, so that a free H₂'s or HF's reads up to about 200i cm⁻¹. "}, "known_errors": ["This sort of step missed our check against measurements. Against 4 measured apparent activation energies, of silanes with silica's OH and of water with Al–CH₃, with zero-point terms added, r²SCAN+rVV10 was off by 0.27 eV on average (31% of their mean size), and too low in 2. On the same structures the error was 0.26 eV (30%) in HSE06-D3(BJ), 0.28 eV (33%) in rev-vdW-DF2, 0.48 eV (56%) in RPBE. Of 5 differences over 0.3 eV between those cases, r²SCAN+rVV10 had the right sign in 3, and was off by 0.45 eV (55%) on average. One reference was measured in supercritical CO₂, and one is our slope through two measured rates. No barrier of a metal precursor, or on a nitride, was checked. As a rough test of energies, one molecule's ligand exchanges in r²SCAN+rVV10 released this share of a whole cycle's measured heat, which includes the film's condensation: 72% for Al₂O₃. These checks, and any counts of repeated searches, are from calculations in our DFT code, another code. On our DFT code's structures for 81 cases, VASP's barriers and energies differed from that code's by a mean 0.016 eV in r²SCAN+rVV10 (1.4% of their mean size), by 0.009 eV or less in HSE06-D3(BJ) and RPBE (under 1%), and by 0.031 eV in rev-vdW-DF2 (3%). In the 38 quickest of 64 cases that were repeated whole, r²SCAN+rVV10's values differed by a median 0.013 eV (1%). But three of those searches ended with another path or site, and had values up to fourfold, or 1.5 eV, apart.", "In 97 random steps of this kind, searched with one potential, a second search with twice the tries found a path more than 0.1 eV lower, or one with no barrier, in 16, where barriers averaged 0.9 eV. Three slower ones hadn't ended, and neither search can find a mechanism that wasn't among its routes.", "In our DFT code, a finer k-mesh moved barriers and reaction energies by under 0.01 eV on average (under 1%), and by 0.17 eV at most.", "Energies are electronic ones, extrapolated to no smearing, with no zero-point, thermal or entropy terms and no spin–orbit coupling. They hold for this slab and coverage, and the slab's size wasn't varied for this case."], "reacting_bonds": {"site_and_mechanism": "at an OH bonded to one Si, with that group's own hydrogen", "bonds_to_form": ["H109–N124", "Si113–O105"], "bonds_to_break": ["O105–H109"], "bonds_free_to_break_or_stay": ["Si113–N124"]}, "outcome": "One saddle was found on the path.", "values": [{"quantity": "barrier", "definition": "The energy of the saddle less that of the adsorbed complex. The path itself starts 0.21 eV above the latter, and no barrier between those two was calculated.", "eV": {"r²SCAN+rVV10": 0.82, "HSE06-D3(BJ)": 0.92, "rev-vdW-DF2": 0.75, "RPBE": 1.09, "ωB97M-V on a cluster": 0.84}, "agreement": "The slab's 3 methods with dispersion span 0.17 eV, or 21% of r²SCAN+rVV10's value.", "zero_point_term_to_add_eV": {"r²SCAN+rVV10": 0.03}}, {"quantity": "saddle's energy from the gas", "definition": "The energy of the saddle less that of the reactants apart. It's negative where the saddle lies below the gas's level.", "eV": {"r²SCAN+rVV10": -0.19, "HSE06-D3(BJ)": -0.08, "rev-vdW-DF2": -0.15, "RPBE": 1.47, "ωB97M-V on a cluster": -0.18}, "agreement": "The slab's 3 methods with dispersion agree on the sign, and span 0.11 eV, or 58% of r²SCAN+rVV10's value. RPBE, without dispersion, has the opposite sign to r²SCAN+rVV10."}, {"quantity": "reverse barrier", "definition": "The energy of the saddle less that of the path's end.", "eV": {"r²SCAN+rVV10": 1.44, "HSE06-D3(BJ)": 1.57, "rev-vdW-DF2": 1.32, "RPBE": 1.86, "ωB97M-V on a cluster": 1.51}, "agreement": "The slab's 3 methods with dispersion span 0.25 eV, or 17% of r²SCAN+rVV10's value.", "zero_point_term_to_add_eV": {"r²SCAN+rVV10": 0.04}}, {"quantity": "largest rise", "definition": "Each method's own largest rise from one state to a later one, between the reactants and the products, among the states that it calculated. In r²SCAN+rVV10 it's from the adsorbed complex to the saddle.", "eV": {"r²SCAN+rVV10": 0.82, "HSE06-D3(BJ)": 0.92, "rev-vdW-DF2": 0.75, "RPBE": 1.47, "ωB97M-V on a cluster": 0.84}, "agreement": "The slab's 3 methods with dispersion span 0.17 eV, or 21% of r²SCAN+rVV10's value.", "zero_point_term_to_add_eV": {"r²SCAN+rVV10": 0.03}}, {"quantity": "adsorption energy", "definition": "The energy of the adsorbed complex less that of the reactants apart. It's negative where the gas binds, before it reacts. Only places near the reacting sites were searched.", "eV": {"r²SCAN+rVV10": -1.02, "HSE06-D3(BJ)": -1.0, "rev-vdW-DF2": -0.9, "RPBE": 0.37, "ωB97M-V on a cluster": -1.02}, "agreement": "The slab's 3 methods with dispersion agree on the sign, and span 0.12 eV, or 12% of r²SCAN+rVV10's value. RPBE, without dispersion, has the opposite sign to r²SCAN+rVV10."}, {"quantity": "reaction energy", "definition": "The energy of the products apart less that of the reactants apart. It's negative where the step releases energy. The surface after was relaxed from this path's end, and may not be in its lowest form.", "eV": {"r²SCAN+rVV10": -1.33, "HSE06-D3(BJ)": -1.35, "rev-vdW-DF2": -1.19, "RPBE": -0.54, "ωB97M-V on a cluster": -1.39}, "agreement": "The slab's 3 methods with dispersion agree on the sign, and span 0.16 eV, or 12% of r²SCAN+rVV10's value. RPBE, without dispersion, has the same sign as r²SCAN+rVV10."}, {"quantity": "reaction energy to the lowest product found", "definition": "The same equation's energy, to the lowest product of a separate search over sites and conformers, which a learned potential proposed and DFT relaxed. No path to that product was calculated. This case's series take this value. Its route or site, before it relaxed: at an OH bonded to one Si, whose proton is passed on by an OH bonded to one Si. In it O98 is bonded to Si74 and Si113; H102 is bonded to O105; O105 is bonded to H102 and Si81; Si113 is bonded to O98, N115, N142 and N133. It's the lower of the two in r²SCAN+rVV10, but in RPBE the product of the plain reaction energy lies lower.", "eV": {"r²SCAN+rVV10": -1.41, "HSE06-D3(BJ)": -1.43, "rev-vdW-DF2": -1.28, "RPBE": -0.38}, "agreement": "The slab's 3 methods with dispersion agree on the sign, and span 0.15 eV, or 11% of r²SCAN+rVV10's value. RPBE, without dispersion, has the same sign as r²SCAN+rVV10."}, {"quantity": "reaction energy before anything leaves", "definition": "The energy of the path's end less that of the reactants apart.", "eV": {"r²SCAN+rVV10": -1.64, "HSE06-D3(BJ)": -1.65, "rev-vdW-DF2": -1.47, "RPBE": -0.39, "ωB97M-V on a cluster": -1.69}, "agreement": "The slab's 3 methods with dispersion agree on the sign, and span 0.18 eV, or 11% of r²SCAN+rVV10's value. RPBE, without dispersion, has the same sign as r²SCAN+rVV10."}, {"quantity": "desorption energy of what leaves", "definition": "The energy of the products apart less that of the path's end. It includes the surface's relaxation afterwards, and no barrier to it was searched for.", "eV": {"r²SCAN+rVV10": 0.31, "HSE06-D3(BJ)": 0.3, "rev-vdW-DF2": 0.28, "RPBE": -0.14, "ωB97M-V on a cluster": 0.3}, "agreement": "The slab's 3 methods with dispersion agree on the sign, and span 0.03 eV, or 10% of r²SCAN+rVV10's value. RPBE, without dispersion, has the opposite sign to r²SCAN+rVV10.", "zero_point_term_to_add_eV": {"r²SCAN+rVV10": -0.03}}], "notes": ["No rate is given, since the barrier or the vibrations that were calculated don't support one.", "HSE06-D3(BJ)'s exact exchange is on VASP's coarser grid (PRECFOCK = Fast). "], "states": {"about": "All of these are r²SCAN+rVV10's, unless a key names another method. An atom's number is its place in the cell, and a bonded neighbour is any atom within about 1.3 times the sum of the covalent radii, which at a saddle can be a mere contact. Energies count from the surface before the step, with any arriving gas far away. An imaginary wavenumber is from DFT's curvature along a direction that the optimiser's model gave, so its size is roughly a lower limit. Stiff vibrations are the harmonic ones above 1300 cm⁻¹, of the atoms around the reacting bonds alone. A slab's gap and edges are those of the whole thin slab at its k-points, surface states and underside included, so they aren't the material's own. Where a molecule has no bound empty level, its LUMO is a state of its box. The dipole is the whole cell's, and is positive where its positive end is on top. Bader's charges are from VASP's smooth valence density, in basins that critic2 found, and in tests lay up to 0.23 e from those of our DFT code (about 6% of Si's, and 10% of H's). Bader's charges are left out where their basins were doubtful, and on a slab with covalent bonds between like atoms, where their signs can mislead. Hirshfeld's are on another scale, and are usually several times smaller. ", "in_order": [{"state": "the surface before the step", "is": "a minimum", "lengths_Å": {"O105–H109": 0.96}, "stiff_vibrations_per_cm": [3773], "bonded_neighbours_Å": {"O105": "H109 0.96, Si81 1.63", "H109": "O105 0.96"}, "bader_charges_e": {"O105": -1.49, "H109": 0.69}, "hirshfeld_charges_e": {"O105": -0.28, "H109": 0.17}, "gap_eV": {"r²SCAN+rVV10": 6.71, "HSE06-D3(BJ)": 7.75}, "band_edges_from_the_vacuum_eV": {"r²SCAN+rVV10": {"highest_filled": -8.31, "lowest_empty": -1.6}, "HSE06-D3(BJ)": {"highest_filled": -9.2, "lowest_empty": -1.44}}, "dipole_e_Å": -0.1}, {"state": "the arriving gas", "is": "a molecule of SiC₈H₂₄N₄", "lengths_Å": {"Si113–N124": 1.72}, "bonded_neighbours_Å": {"Si113": "N115 1.72, N124 1.72, N133 1.72, N142 1.72", "N124": "C123 1.45, C125 1.45, Si113 1.72"}, "hirshfeld_charges_e": {"Si113": 0.45, "N124": -0.18}, "homo_lumo_gap_eV": {"r²SCAN+rVV10": 4.47, "HSE06-D3(BJ)": 4.87}}, {"state": "the adsorbed complex", "is": "a minimum off the path, the lowest that was found with the gas whole, which may lie at another site", "energy_eV": -1.02, "lengths_Å": {"Si113–N124": 1.76, "N124–H102": 1.64, "C123–H102": 2.28}, "bonded_neighbours_Å": {"H102": "O98 1.03", "Si113": "N142 1.71, N133 1.71, N115 1.71, N124 1.76", "C123": "H128 1.09, H127 1.09, H126 1.10, N124 1.47", "N124": "C125 1.47, C123 1.47, Si113 1.76"}, "bader_charges_e": {"H102": 0.66, "Si113": 3.08, "C123": 0.42, "N124": -1.5, "sum over the atoms from the gas": 0.1}, "hirshfeld_charges_e": {"H102": 0.1, "Si113": 0.46, "C123": -0.06, "N124": -0.14}, "gap_eV": {"r²SCAN+rVV10": 3.82, "HSE06-D3(BJ)": 4.67}, "dipole_e_Å": 0.33}, {"state": "the path's start", "is": "a minimum", "energy_eV": -0.81, "lengths_Å": {"H109–N124": 1.52, "Si113–O105": 3.44, "O105–H109": 1.05, "Si113–N124": 1.78}}, {"state": "the saddle", "is": "a saddle", "energy_eV": -0.19, "lengths_Å": {"H109–N124": 1.04, "Si113–O105": 2.41, "O105–H109": 1.69, "Si113–N124": 1.9}, "angles_deg": {"O105–H109–N124": 121, "Si113–N124–H109": 99, "H109–O105–Si113": 65, "N124–Si113–O105": 67}, "bonded_neighbours_Å": {"O105": "Si81 1.57", "H109": "N124 1.04", "Si113": "N115 1.71, N142 1.74, N133 1.75, N124 1.90", "N124": "H109 1.04, C125 1.48, C123 1.49, Si113 1.90"}, "bader_charges_e": {"O105": -1.55, "H109": 0.56, "Si113": 3.06, "N124": -1.42}, "hirshfeld_charges_e": {"O105": -0.38, "H109": 0.1, "Si113": 0.5, "N124": -0.05}, "gap_eV": {"r²SCAN+rVV10": 4.23, "HSE06-D3(BJ)": 4.92}, "dipole_e_Å": 0.83}, {"state": "the path's end", "is": "a minimum", "energy_eV": -1.64, "lengths_Å": {"H109–N124": 1.02, "Si113–O105": 1.63, "O105–H109": 3.93, "Si113–N124": 4.71}, "bonded_neighbours_Å": {"O105": "Si81 1.61, Si113 1.63", "H109": "N124 1.02", "Si113": "O105 1.63, N133 1.70, N142 1.73, N115 1.76", "N124": "H109 1.02, C125 1.45, C123 1.45"}, "bader_charges_e": {"O105": -1.63, "H109": 0.42, "Si113": 3.11, "N124": -1.16}, "hirshfeld_charges_e": {"O105": -0.29, "H109": 0.1, "Si113": 0.5, "N124": -0.15}, "gap_eV": {"r²SCAN+rVV10": 4.02, "HSE06-D3(BJ)": 4.82}, "dipole_e_Å": 0.5}, {"state": "the surface after the step", "is": "a minimum", "lengths_Å": {"Si113–O105": 1.63}, "bonded_neighbours_Å": {"O105": "Si81 1.61, Si113 1.63", "Si113": "O105 1.63, N133 1.70, N142 1.73, N115 1.76"}, "bader_charges_e": {"O105": -1.63, "Si113": 3.11}, "hirshfeld_charges_e": {"O105": -0.29, "Si113": 0.5}, "gap_eV": {"r²SCAN+rVV10": 4.25, "HSE06-D3(BJ)": 4.98}, "band_edges_from_the_vacuum_eV": {"r²SCAN+rVV10": {"highest_filled": -5.08, "lowest_empty": -0.82}, "HSE06-D3(BJ)": {"highest_filled": -5.76, "lowest_empty": -0.78}}, "dipole_e_Å": 0.64}, {"state": "the leaving gas", "is": "a molecule of C₂H₇N", "lengths_Å": {"H109–N124": 1.01}, "bonded_neighbours_Å": {"H109": "N124 1.01", "N124": "H109 1.01, C125 1.45, C123 1.45"}, "bader_charges_e": {"H109": 0.39, "N124": -1.14}, "hirshfeld_charges_e": {"H109": 0.1, "N124": -0.17}, "homo_lumo_gap_eV": {"r²SCAN+rVV10": 5.13, "HSE06-D3(BJ)": 5.61}}]}, "structures": {"about": "Positions in Å of the reacting groups and the atoms that hold them, with the vacuum along +z. The slab is periodic in its plane, so two bonded atoms may be printed a cell apart. The minima and saddles are r²SCAN+rVV10's.", "the path's start": "Si81 4.97 12.33 12.74; O105 4.58 11.54 14.08; H109 5.04 11.51 15.02; Si113 4.24 11.68 17.50; C114 3.50 14.07 18.76; N115 3.84 13.34 17.56; C116 3.51 14.07 16.35; H117 4.10 14.99 18.86; H118 3.66 13.45 19.64; H119 2.44 14.38 18.75; H120 2.45 14.35 16.33; H121 3.71 13.46 15.46; H122 4.09 15.00 16.26; C123 6.60 12.60 16.31; N124 5.64 11.49 16.41; C125 6.36 10.22 16.57; H126 7.24 12.67 17.19; H127 7.24 12.43 15.43; H128 6.08 13.55 16.17; H129 7.03 10.25 17.45; H130 5.67 9.39 16.70; H131 6.97 10.03 15.69; C132 5.72 11.74 19.83; N133 4.63 11.15 19.07; C134 4.15 9.90 19.64; H135 6.59 11.07 19.88; H136 5.41 11.96 20.86; H137 6.03 12.68 19.37; H138 3.35 9.49 19.03; H139 3.77 10.05 20.66; H140 4.96 9.15 19.70; C141 3.04 9.50 16.13; N142 2.95 10.78 16.81; C143 1.62 11.02 17.35; H144 2.17 9.37 15.48; H145 3.06 8.64 16.82; H146 3.92 9.45 15.48; H147 1.58 11.99 17.86; H148 0.88 11.02 16.54; H149 1.31 10.24 18.07", "the saddle": "Si81 4.94 12.29 12.83; O105 4.64 11.60 14.20; H109 5.58 10.45 15.03; Si113 4.24 11.50 16.58; C114 3.42 13.91 17.56; N115 4.24 13.21 16.57; C116 4.69 14.15 15.56; H117 4.01 14.69 18.06; H118 3.04 13.23 18.32; H119 2.57 14.41 17.06; H120 3.89 14.44 14.87; H121 5.52 13.76 14.98; H122 5.04 15.07 16.07; C123 7.01 11.43 16.09; N124 5.80 10.57 16.04; C125 6.06 9.29 16.74; H126 7.18 11.77 17.11; H127 7.87 10.85 15.74; H128 6.86 12.28 15.42; H129 6.28 9.50 17.79; H130 5.19 8.64 16.67; H131 6.92 8.80 16.27; C132 5.18 11.94 19.20; N133 4.34 11.18 18.30; C134 3.80 10.01 18.96; H135 6.03 11.34 19.58; H136 4.61 12.28 20.08; H137 5.59 12.83 18.70; H138 3.27 9.37 18.25; H139 3.10 10.29 19.76; H140 4.59 9.41 19.42; C141 2.80 9.28 15.57; N142 2.80 10.65 16.07; C143 1.58 10.96 16.81; H144 1.88 9.10 15.01; H145 2.83 8.53 16.37; H146 3.64 9.11 14.89; H147 1.56 12.01 17.11; H148 0.72 10.79 16.16; H149 1.45 10.34 17.71", "the path's end": "Si81 5.07 12.33 12.80; O105 4.80 11.83 14.31; H109 7.03 9.17 16.15; Si113 4.11 12.17 15.75; C114 3.16 14.27 17.11; N115 3.47 13.81 15.75; C116 4.35 14.83 15.13; H117 4.08 14.53 17.66; H118 2.64 13.50 17.69; H119 2.52 15.15 17.06; H120 3.87 15.81 15.23; H121 4.48 14.65 14.07; H122 5.33 14.88 15.61; C123 8.44 8.58 17.47; N124 7.06 8.74 17.07; C125 6.36 7.47 17.02; H126 8.48 8.25 18.51; H127 9.00 7.84 16.86; H128 8.97 9.53 17.40; H129 6.30 7.04 18.02; H130 5.34 7.61 16.65; H131 6.86 6.72 16.37; C132 6.71 12.24 16.69; N133 5.32 11.88 16.90; C134 5.05 11.50 18.27; H135 7.37 11.42 17.01; H136 7.00 13.14 17.27; H137 6.90 12.45 15.63; H138 3.99 11.26 18.40; H139 5.29 12.31 18.98; H140 5.64 10.61 18.54; C141 3.11 9.67 16.05; N142 2.77 11.09 15.97; C143 1.55 11.41 16.71; H144 2.27 9.07 15.67; H145 3.31 9.36 17.08; H146 3.99 9.45 15.44; H147 1.21 12.42 16.48; H148 0.76 10.72 16.41; H149 1.69 11.32 17.80"}, "run_times": ["search for the step's paths with the learned potential PET-MAD and D3(BJ) (149 atoms): 8,582 s on 16 vCPUs (AMD EPYC).", "first guesses at the step's saddles with the learned potential PET-MAD and D3(BJ) (149 atoms): 769 s on 16 vCPUs (AMD EPYC).", "searches for saddles and their ends with a learned potential, and not DFT, 3 runs (149 atoms): 31 to 337 s each on one shared H100.", "relaxations with a learned potential, and not DFT, 2 runs (139 to 149 atoms): 32 to 67 s each on one shared H100.", "checks of the proposed structures with the learned potential PET-MAD and D3(BJ), 2 runs (149 atoms): 149 to 531 s each on 8 vCPUs (AMD EPYC).", "search for the lowest product with the learned potential PET-MAD and D3(BJ) (149 atoms): 1,517 s on 16 vCPUs (AMD EPYC).", "single points of a molecule or a capped cluster in HSE06-D3(BJ), ωB97M-V, r²SCAN+rVV10, in a triple-zeta basis, in PySCF, 2 runs (6 to 10 atoms): 34 to 36 s each on 8 vCPUs (AMD EPYC).", "single points of a molecule or a capped cluster in HSE06-D3(BJ), ωB97M-V, r²SCAN+rVV10, in a triple-zeta basis, in PySCF, 5 runs (33 to 43 atoms): 447 to 673 s each on 16 vCPUs (AMD EPYC, Intel Xeon)."]}